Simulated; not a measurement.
{"formula": "Sr4GaSb4", "space_group": "P4_2/nmc", "property": "Bader charges", "method": {"name": "r²SCAN+rVV10, with Bader's analysis of the density", "program": "our DFT code", "known_error": "In our tests on over 100 crystals, our DFT code's and VASP's mean charges of an element differed by 0.01 e in the median, and by about 0.3 e at most, in perchlorates, where our DFT code's match a calculation with all the electrons."}, "notes": ["A Bader charge is not an oxidation state: in a salt it's usually smaller, and in an alloy it also counts how the atoms share the space.", "Our own script averages the atoms' charges, and gives any maximum of the density on a bond between two like atoms of a non-metal or metalloid to those atoms.", "Electrons between the atoms, as in an electride, count as an atom's unless the density has a maximum there.", "The values leave out spin–orbit coupling."], "values": {"mean_charges_e": {"Sr": 1.41, "Ga": 0.07, "Sb": -1.43}, "mean_basin_volumes_Å3": {"Sr": 21.4, "Ga": 18.5, "Sb": 51.4}}, "structure": {"origin_choice": 2, "cell": {"a": 9.503, "c": 6.862}, "sites": [["Sr", "8g", 0.25, 0.0129, 0.5497], ["Ga", "2a", 0.75, 0.25, 0.75], ["Sb", "8g", 0.25, 0.5123, 0.0375]], "relaxed_in": "r²SCAN+rVV10", "starting_structure": "a calculated one from the Alexandria database"}, "ground_state": {"method": "r²SCAN+rVV10", "program": "our DFT code", "energy_above_hull_meV_per_atom": 44, "magnetic_order": "none"}, "run_times": {"this_property": ["Our DFT code, r²SCAN+rVV10 single point with Bader charges (18 atoms, 144 k-points): 20 s on 16 vCPUs (AMD EPYC)."]}}